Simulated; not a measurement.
{"formula": "Mn3Pd12Te", "space_group": "P4/mmm", "property": "electric field gradients and quadrupole couplings", "method": {"name": "r²SCAN", "program": "our DFT code", "known_error": "In our tests on 74 crystals, none a known magnet or with a U, 83 quadrupole couplings lay typically 10% from the measured ones, but small ones can be far off, and in four salts with nearly degenerate d orbitals Fe's Mössbauer splittings were mostly 1.6 to 3 times too large."}, "notes": ["The gradients are for atoms at rest. Vzz is the tensor's principal value of largest size. A coupling is the size of eQVzz/h, for the isotope's tabulated quadrupole moment Q (Stone, IAEA, INDC(NDS)-0833, 2021). A site's number counts its element's sites in the structure's order.", "Spin–orbit coupling is left out, which can move the gradients at and beside Te. In our tests it moved some heavy elements' by next to nothing, and Bi's in Bi₂Se₃ by over half.", "The gradients are those of the magnetic state, whose order, uneven filling of the orbitals or slight distortion can give a site a gradient or an asymmetry that the structure's symmetry forbids. Where it makes a site's atoms differ, the largest is given. An NQR line leaves out the hyperfine field of that order, which would split it.", "The remaining notes are on the crystal's structure and ground state.", "r²SCAN can give a metal moments that are too large, or that the real one lacks, and can choose the wrong order."], "caution": "Some of these results are doubtful; see the notes after them.", "structure": {"cell": {"a": 3.939, "c": 15.778}, "sites": [["Mn", "1a", 0, 0, 0], ["Mn", "2g", 0, 0, 0.2428], ["Pd", "1c", 0.5, 0.5, 0], ["Pd", "1d", 0.5, 0.5, 0.5], ["Pd", "2h", 0.5, 0.5, 0.2446], ["Pd", "4i", 0, 0.5, 0.1218], ["Pd", "4i", 0, 0.5, 0.3672], ["Te", "1b", 0, 0, 0.5]], "relaxed_in": "r²SCAN", "starting_structure": "a calculated one from the Alexandria database"}, "values": {"sites": {"Mn1": {"Vzz_1e21_V_per_m2": -0.02}, "Mn2": {"Vzz_1e21_V_per_m2": 0.29, "asymmetry": 0.0, "Vzz_axis": "along c", "isotope": "55Mn", "quadrupole_coupling_size_MHz": 2.34, "highest_NQR_line_MHz": 0.703}, "Pd1": {"Vzz_1e21_V_per_m2": -1.43, "asymmetry": 0.0, "isotope": "105Pd", "quadrupole_coupling_size_MHz": 22.9, "highest_NQR_line_MHz": 6.87}, "Pd2": {"Vzz_1e21_V_per_m2": -8.09, "asymmetry": 0.0, "isotope": "105Pd", "quadrupole_coupling_size_MHz": 129, "highest_NQR_line_MHz": 38.7}, "Pd3": {"Vzz_1e21_V_per_m2": -2.69, "asymmetry": 0.0, "isotope": "105Pd", "quadrupole_coupling_size_MHz": 42.9, "highest_NQR_line_MHz": 12.9}, "Pd4": {"Vzz_1e21_V_per_m2": -2.05, "asymmetry": 0.11, "isotope": "105Pd", "quadrupole_coupling_size_MHz": 32.6, "highest_NQR_line_MHz": 9.77}, "Pd5": {"Vzz_1e21_V_per_m2": -5.79, "asymmetry": 0.28, "isotope": "105Pd", "quadrupole_coupling_size_MHz": 92.4, "highest_NQR_line_MHz": 27.3}, "Te": {"Vzz_1e21_V_per_m2": 9.44, "asymmetry": 0.0}}}, "ground_state": {"method": "r²SCAN", "program": "our DFT code", "energy_above_hull_meV_per_atom": 30, "magnetic_order": "ferromagnetic", "kind_of_order_is_decided_in_this_method": false}, "notes_on_the_results": {"notes": ["At Mn2, a coarser mesh of k-points changes the gradient by 7%.", "By Löwdin's projections, Mn1's d orbitals hold 5.43 electrons, and dxy + dx²−y² − (dxz + dyz)/2 − dz² is −0.01, with z along the axis of Vzz; Mn2's d orbitals hold 5.41 electrons, and dxy + dx²−y² − (dxz + dyz)/2 − dz² is +0.01, with z along the axis of Vzz. These counts move charge from anions to cations, so they compare only between sites with like neighbours, and to about 0.03 electron. A positive imbalance makes Vzz more positive, but uneven p orbitals, which aren't counted, often outweigh it.", "The gradient at Pd1, Pd2, Pd3, Pd4 and Pd5 is what is left of large parts that cancel. In our repeats of gradients over 0.3 × 10²¹ V/m² that passed our other checks, our DFT code's and VASP's sizes differed by over a quarter at 3 of 36 sites of Pd and 12 of 55 of Pt.", "At Pd1, Pd2, Pd3, Pd4, Pd5 and Te, a coarser mesh of k-points may change the gradient by up to a quarter, or by 0.04 × 10²¹ V/m² where it is small.", "At Mn1 the asymmetry comes out as 0.00, with Vzz along c, and 55Mn's coupling and highest NQR line as 0.123 and 0.037 MHz. Only Vzz is given as a value, and it shows only that the gradient is near zero, since in a metal so small a one may be mostly the k-mesh's noise.", "The remaining notes are on the crystal's structure and ground state.", "The magnetic order is undecided, since the lowest states are too close to rank with confidence."]}, "run_times": {"this_property": ["Our DFT code, r²SCAN single point with electric field gradients, 2 runs (16 atoms, spin-polarised): 64 s (392 k-points) and 65 s (768 k-points) on 16 vCPUs.", "Our DFT code, r²SCAN single point (16 atoms, 1,152 k-points, spin-polarised): 2.7 min on 16 vCPUs (AMD EPYC).", "Together these used 77 vCPU-minutes."]}}